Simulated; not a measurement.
{"formula": "YScO3", "space_group": "Ibca", "property": "vacancy", "of": {"defect": "O vacancy", "site": ["O", "16f", 0.1098, 0.1505, 0.8744], "charge": 0}, "method": {"name": "r²SCAN supercell, relaxed in a fixed cell", "program": "dft", "known_error": "In 25 pure metals the vacancy's energy was 0.3 eV from the measured one on average and up to 1.1 eV off, and O's in twelve oxides 0.8 eV and up to 1.9; no alloy or metallic compound was checked, and of magnetic compounds only two oxides, whose O vacancies were 0.3 and 0.9 eV too high."}, "notes": ["It is in a supercell of 80 atoms that repeats every 10.2 Å.", "In the compound the chemical potential of O is at most its element's, and wherever it is lower, the vacancy costs less by as much.", "Only the neutral defect was calculated, though in a crystal with a gap a charged one may cost less.", "An element's sites are numbered in the order in which the structure lists them.", "The remaining notes are on the crystal's structure and ground state.", "The gap in r²SCAN is typically 20 to 30% too narrow, by our tests."], "caution": "The crystal's structure or ground state is in some doubt; see the notes after the results.", "structure": {"cell": {"a": 10.187, "b": 10.213, "c": 10.293}, "sites": [["Y", "8d", 0.25, 0.0322, 0], ["Y", "8e", 0, 0.25, 0.0361], ["Sc", "8b", 0.25, 0.25, 0.25], ["Sc", "8c", 0.4626, 0, 0.25], ["O", "16f", 0.1098, 0.1505, 0.8744], ["O", "16f", 0.1163, 0.1082, 0.1616], ["O", "16f", 0.1577, 0.1224, 0.6182]], "relaxed_in": "r²SCAN", "starting_structure": "an ordered model of a disordered alloy, made by putting other elements into a structure from the Materials Project or the Crystallography Open Database and relaxing it with the learned potential PET-OMat"}, "values": {"formation_energy_with_its_atom_put_in_its_element_eV": 6.88, "the_same_with_no_atom_moved_eV": 7.03, "element_as": "O₂ molecules", "change_of_net_moment_muB": 0.0}, "ground_state": {"method": "r²SCAN", "program": "dft", "energy_above_hull_meV_per_atom": 38, "magnetic_order": "none"}, "notes_on_the_results": {"notes": ["Of the sites that DFT relaxed, the cheapest is O1.", "Relaxing moves the nearest atoms: 2 Sc by 0.10 Å outwards on average; 2 Y by under 0.01 Å on average.", "The crystal's gap in r²SCAN is 4.54 eV, and the vacancy leaves 2.0 electrons in it, about 3.1 eV above the valence band.", "A learned potential (PET-OMat) gave DFT its first guesses, and found no other low minimum by pushing the atoms around this vacancy. Also relaxed: O3, 0.03 eV higher (its largest move is O's 0.08 Å and its highest filled level lies about 3.2 eV above the valence band); O2, 0.07 eV higher (its largest move is Sc's 0.11 Å and its highest filled level lies about 3.3 eV above the valence band).", "The remaining notes are on the crystal's structure and ground state.", "Another structure of this formula, one from the Materials Project in space group Pnma, lies 23 meV per atom below the crystal."]}, "run_times": {"this_property": ["The learned potential PET-OMat, relaxations of a supercell with a vacancy (79 atoms, 3 defect positions): 98 s on 16 vCPUs (AMD EPYC).", "r²SCAN relaxation in a fixed cell, 5 runs (8 k-points): from 42 s (79 atoms, 7 steps) to 2.9 min (79 atoms, spin-polarised, 6 steps) on 16 vCPUs (AMD EPYC), summing to 5.8 min.", "r²SCAN single point, 14 runs: from 14 s (40 atoms, 54 k-points) to 4.8 min (79 atoms, 3×3×3 k-mesh, spin-polarised) on 16 vCPUs (AMD EPYC), summing to 21 min.", "r²SCAN single point (40 atoms, 16 k-points): 12 s on 4 vCPUs (AMD EPYC 9R45).", "Together these used 7.5 vCPU-hours.", "Its runs, timed or not, include those on the perfect crystal, but not any shared ones behind its element's energy."]}}